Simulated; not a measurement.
{"formula": "K2NaThF8", "space_group": "Pmmm", "property": "magnetic ordering temperature, exchange couplings and magnons", "method": {"name": "r²SCAN linear response, with a classical Monte Carlo", "program": "The DFT code and UppASD 6.0.2", "known_error": "Our tests had too few crystals with such spins to give its error."}, "notes": ["These values belong to the calculated collinear order, which may well not be the real one, and another order would have others.", "The spins are turned slightly, with all the electrons free to relax, and the energy is mapped on E = −Σ J e·e over pairs of unit vectors, so a positive J favours parallel spins.", "The response is on a k-mesh of 108 points, with 132 empty bands and a smearing of 0.05 eV.", "The Curie–Weiss temperature is much rougher than an ordering temperature, and can have the wrong sign where couplings compete.", "With the same couplings, quantum spins S would have mean-field and Curie–Weiss temperatures (S + 1)/S times as large as these classical ones.", "An element's sites are numbered as they come in the structure.", "The values leave out spin–orbit coupling.", "The remaining notes are on the crystal's structure and ground state.", "Where the moments lie on non-metals, the gap in r²SCAN can be far narrower than a hybrid functional's.", "r²SCAN can choose the wrong magnetic order, or give one to a crystal that really has none."], "caution": "Some of these results are doubtful; see the notes after them.", "values": {"curie_temperature_K": null}, "structure": {"cell": {"a": 4.209, "b": 5.941, "c": 7.843}, "sites": [["K", "2q", 0, 0, 0.2388], ["Na", "1f", 0.5, 0.5, 0], ["Th", "1h", 0.5, 0.5, 0.5], ["F", "2m", 0, 0.3351, 0], ["F", "2n", 0, 0.2897, 0.5], ["F", "4v", 0.5, 0.2686, 0.2712]], "relaxed_in": "r²SCAN", "starting_structure": "a calculated one from the Alexandria database"}, "ground_state": {"method": "r²SCAN", "program": "dft", "energy_above_hull_meV_per_atom": 45, "magnetic_order": "ferromagnetic", "kind_of_order_is_decided_in_this_method": false}, "notes_on_the_results": {"notes": ["None of the figures below is given as a value, since its spins lie on molecules or small clusters, whose atoms turn together, and the model takes each atom for a spin of its own.", "In this calculation it is an insulator. Its spins are F1 0.50 μB, with what they induce around them.", "The chief couplings in meV, each with the first atom's number of such neighbours: F1–F1 +362.7 (1 at 1.96 Å), +0.05 (1 at 3.98 Å), −0.02 (2 at 4.21 Å), −0.04 (2 at 5.94 Å).", "All of one atom's couplings add up to: F1 +363 meV. The model fades them out between 7 and 14 Å, and each sum is of the faded ones, though the chief couplings are given whole.", "This order isn't quite stable in the model, but cooling it in UppASD finds nothing that is lower by a thousandth of its energy.", "In a classical Monte Carlo (UppASD) it is disordered even at a twenty-fifth of the 1400 K of mean field, so no ordering temperature or magnons are given. Its couplings of over a twentieth of the strongest join the spins only into small groups. The Curie–Weiss temperature is +1400 K for these classical spins.", "The remaining notes are on the crystal's structure and ground state.", "The magnetic order is undecided, since the lowest states are too close to rank with confidence."]}, "run_times": {"this_property": ["r²SCAN single point (12 atoms, 80 k-points, spin-polarised, light settings): 18 s on 4 vCPUs (Intel Xeon).", "r²SCAN single point with exchange couplings (12 atoms, 108 k-points, spin-polarised): 1.9 min on 16 vCPUs (Intel Xeon).", "UppASD, classical Heisenberg Monte Carlo temperature scan with the model's ground state and spin waves (2 spins and 117 couplings per cell, supercells of some thousands of spins): 12 s on 16 vCPUs (AMD EPYC).", "Together these used 35 vCPU-minutes."]}}